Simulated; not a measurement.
{"formula": "Cd2ZnSe2S", "space_group": "Cmc2_1", "property": "lattice thermal conductivity", "of": {"temperature_K": 600}, "method": {"name": "the phonons' Boltzmann equation with three-phonon, four-phonon and isotope scattering, and wave-like tunnelling between branches, on forces from r²SCAN+rVV10", "program": "The DFT code, phono3py 4.13 and FourPhonon 1.3, with our own scripts for the force constants", "known_error": "In our tests near 300 K, some in PBEsol, crystals that were too anharmonic for this method or had imaginary modes came out at 0.3 to 4 times the measured value."}, "notes": ["Cd and Zn are ordered here on sites with like surroundings, over which a real sample may mix them at random. The conductivity is the ordered model's. Scattering by disorder is left out, so the disordered alloy's may be several times lower, above all where it mixes unlike masses.", "Wavevectors q are in the reciprocal axes of the conventional cell.", "The remaining notes are on the crystal's structure and ground state.", "The gap in r²SCAN+rVV10 is typically 20 to 30% too narrow, by our tests."], "caution": "Some of these results are doubtful; see the notes after them.", "values": {"conductivity_W_per_m_K": null}, "structure": {"cell": {"a": 12.505, "b": 7.166, "c": 6.708}, "sites": [["Cd", "8b", 0.1588, 0.1754, 0], ["Zn", "4a", 0, 0.3515, 0.4833], ["Se", "8b", 0.1557, 0.1793, 0.6059], ["S", "4a", 0, 0.3563, 0.1348]], "relaxed_in": "r²SCAN+rVV10", "starting_structure": "a calculated one from the Alexandria database"}, "ground_state": {"method": "r²SCAN+rVV10", "program": "dft", "energy_above_hull_meV_per_atom": 22, "magnetic_order": "none"}, "notes_on_the_results": {"notes": ["The conductivity isn't settled, since in displacements as large as thermal motion's at 600 K the cubic forces are 31.8% of the harmonic ones, and we trust force constants of the lattice at rest only up to 30%. Its phonons' widths are on average 5.3% of their frequencies. The fitted force constants give no imaginary phonon.", "The solution itself came to 2.10 W/(m K), as a mean over directions. That and the figures below may be far off, and count as no values. In our tests, crystals that were too anharmonic mostly came out at 0.4 to 0.9 times their measured conductivities, but CuI at 4 times. The force constants were fitted to the forces in 118 randomly displaced supercells, with Born charges found by perturbation theory with r²SCAN.", "By direction, the solution came to 1.99 W/(m K) along a, 2.13 along b and 2.18 along c.", "The heat capacity is 1.63 MJ/(m³ K). In displacements as large as classical thermal motion's, the cubic forces are 32% of the harmonic ones. The strongest bonds set that figure, which says little of a loosely held atom. Over all the modes, most of which carry little heat, the phonons' widths are on average 5.3% of their frequencies, and would be 3.4% without four-phonon scattering. Four-phonon collisions make 35% of the scattering of those that carry the heat.", "Half of the heat is carried by phonons below 26 cm⁻¹, and nine tenths below 73, in a spectrum that reaches 322 and whose widest gap runs from 226 to 265. Half is carried by free paths of over 75 nm, in modes that hold 0.42% of the heat capacity. Half is carried by phonons that are faster than 1.7 km/s, and half by those that live longer than 35 ps. These medians follow whichever modes still carry the heat, so more scattering can raise them.", "By frequency, in steps of 20 cm⁻¹ from zero, the shares of the heat are 28, 49, 11, 5, 3 and 3%, with 2% above 120. By branch, counted from the lowest at each wavevector, the first 6 carry 26, 30, 23, 3, 2 and 2%, and the other 30 together 15%.", "These are the 8 modes with the largest shares of the heat on this mesh of 810 wavevectors, each with its number of equivalent wavevectors, its frequency, speed and lifetime, and their joint share: branch 3 at q = (1/5, 0, 0), ×2, 22 cm⁻¹, 4.0 km/s, 81 ps, 4.1%; branch 3 at q = (0, 1/9, 0), ×2, 21 cm⁻¹, 4.0 km/s, 74 ps, 3.6%; branch 3 at q = (1/5, 1/9, 0), ×4, 30 cm⁻¹, 3.9 km/s, 37 ps, 3.0%; branch 3 at q = (0, 0, 1/9), ×2, 25 cm⁻¹, 4.3 km/s, 43 ps, 2.8%; branch 2 at q = (1/5, 1/9, 1/9), ×8, 18 cm⁻¹, 2.1 km/s, 62 ps, 2.8%; branch 3 at q = (1/5, 1/9, 1/9), ×8, 36 cm⁻¹, 3.6 km/s, 20 ps, 2.6%; branch 2 at q = (0, 1/9, 1/9), ×4, 17 cm⁻¹, 2.2 km/s, 94 ps, 2.5%; branch 3 at q = (1/5, 0, 1/9), ×4, 30 cm⁻¹, 3.7 km/s, 30 ps, 2.4%. The modes nearest Γ also stand for the longer waves that the mesh misses, so their shares, and those of the lowest frequencies, depend on the mesh. The four-phonon rates are sampled at random, so the lifetime and share of a mode that is scattered mostly that way can be far off.", "It would be 59% higher without four-phonon scattering, 1% higher with one isotope of each element, and 1% lower by relaxation times, which treat every collision as resisting the flow. Tunnelling between modes gives 7% of it, or 0.14 W/(m K), which is left out of the shares of the heat above. Our own correction for the longest sound waves, which phono3py's mesh samples poorly, gives 15% of the conductivity. In grains of 100 nm, whose walls scatter every phonon, it is 1.25 W/(m K), or 60% as much. Of the heat in those grains, tunnelling aside, half is carried below 33 cm⁻¹ and nine tenths below 100, and the lowest three branches carry 63%. With the bulk crystal's tunnelling, the conductivity within such a grain is 1.16 W/(m K) along a, 1.26 along b and 1.34 along c. Tunnelling isn't calculated again for the mean values without four-phonon scattering, with one isotope of each element and in grains, but is held at 0.14 W/(m K).", "By the fitted force constants, the lowest optical mode at Γ is 39 cm⁻¹, moving the atoms mostly along a, with 61% of its kinetic energy on Cd and 28% on Se; and the lowest mode of the waves that double the cell, at q = (0, 0, 1/2), is 31 cm⁻¹, with 63% of its kinetic energy on Cd and 29% on Se. Under 40 cm⁻¹ the fit can be off by tens of cm⁻¹, and can hide a weak instability.", "At 600 K its phonons are strongly damped. Heat then also shifts their frequencies, which is left out, and can change the value by a third or more.", "A separate calculation of its harmonic spectrum, by frozen waves, found no imaginary mode at its own wavevectors."]}, "run_times": {"this_property": ["Drawing of randomly displaced supercells: 1 s on 4 vCPUs (Intel Xeon).", "r²SCAN+rVV10 single point, 122 runs: from 10 s (36 atoms, 2×2×2 k-mesh) to 48 s (60 atoms, 9 k-points) on 16 vCPUs, summing to 46 min.", "r²SCAN DFPT permittivity and Born charges with their ground state (12 atoms, 96 k-points, further k-points of its own for the field's response): 3.4 min on 4 vCPUs (Intel Xeon 6975P-C).", "phono3py and FourPhonon, phonon Boltzmann transport with three-phonon scattering and randomly sampled four-phonon processes, after a fit of force constants to given forces (12 atoms, 810 three-phonon q-points): 3.3 min on 16 vCPUs (AMD EPYC).", "Together these used 13 vCPU-hours."]}}